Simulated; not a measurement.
{"film": "amorphous In–Zn oxide (In:Zn = 5:1)", "atoms_in_a_cell": {"In": 60, "Zn": 12, "O": 102}, "method": "Plane-wave PAW calculations in our DFT code, on periodic amorphous cells of about 72 metal atoms, which a learned potential quenched and r²SCAN relaxed. The other methods are single points there, and the nuclei are at rest. DD-PBE0 has 1/ε∞ of exact exchange, and HISS is a double range-separated hybrid. DD-RSH-CAM has Thomas and Fermi's range here, counting the d shells, which isn't fitted to ε(q) as the published method's is. In the gaps that share is 0.244 and that range 1.27 Å⁻¹, while for ε∞ DD-PBE0's share is 1.11 over r²SCAN's ε∞ of the cell. The structures are from the one k-point (¼, ¼, ¼), and the levels and masses from a 2×2×2 mesh that includes Γ. Permittivities are by perturbation theory, with the field on a shifted 2×2×2 mesh. The middle of the smooth cutoff is at 540 eV, or 510 in the hybrids and 570 in TASK, and the ageing's trials were at 330.", "film's_making": "The film is modelled by 7 cubic, periodic and stoichiometric cells of 174 atoms, with no surface and no hydrogen of their own. A learned potential cooled each from a melt, at 30 K/ps from 1,900 to 700 K, at no pressure. Most compositions were cooled more slowly, but those like this one then tend to crystallise. 1 more of this film's cells was dropped for beginning to crystallise. r²SCAN relaxed the cells to zero pressure, though a cube keeps a shear stress of about 1 GPa, and aged them: it put a vacancy (neutral, and +2) or a proton at each O, or a hydride beside each metal atom, relaxed, undid that and relaxed again, and kept any form that was over 0.04 eV lower with no O–O or metal–metal bond. A wider search can still find lower ones. A sputtered or ALD film isn't made so, and its structure may differ.", "definitions": "The gap is from the highest filled level to the lowest empty one. The former is a localised tail state, so it isn't a Tauc gap. An edge's zero is the electrostatic potential within 0.5 Å of the O nuclei, less the free atom's, as a mean. It depends on the PAW datasets, so only changes between films in one method mean anything. Those aren't band offsets, since the zero moves with O's neighbours, as a core level does. The mass is the mean of three at the conduction band's minimum, with no carriers. The ions' part is harmonic and at fixed strain, and one soft mode can raise it greatly, so a film's is its cells' median. A metal atom is bonded to each O within 2.65 Å for In, 2.4 for Ga and 2.5 for Zn. The number of atoms that a state is spread over is the inverse of the sum of their shares' squares. Bragg strength is the mean of the three largest |⟨exp(ik·r)⟩|², and crystal-like atoms are counted by Steinhardt's q₆, each for the more ordered of the cations and the anions. A cell that passed 0.35 or 25% was dropped.", "known_errors": "In one cell of InGaZnO₄, Γ alone gave gaps within 0.05 eV (1.1%) of this mesh's in r²SCAN, TASK, HSE06, PBE0, DD-RSH-CAM and G₀W₀, and finer meshes raised r²SCAN's ε∞ by 0.4%. G₀W₀'s gap there, at Γ, was 21% wider from HSE06 than from r²SCAN. Before any ageing, eight cells of InGaZnO₄ that were three times as large had mean gaps at Γ 11 ± 4% narrower in r²SCAN and 7 ± 2% in HSE06 than eight of this size (with standard errors). So the gap isn't converged in size, probably since a larger cell holds a deeper tail state. In r²SCAN those cells were 1.3 ± 0.8% denser, and their mean bonds 0.1 to 0.2% longer. For ten cells drawn at random across the films, r²SCAN in VASP (at 600 eV, with its own PAW datasets) gave gaps at Γ 1.2 to 2.7% narrower than our DFT code's, and pressures of 0.8 to 1.1 GPa, which our DFT code's stiffnesses turn into 0.8 to 1.2% more volume. With harder datasets, at 750 eV and Γ alone, one of them had −0.6 GPa.", "lab_check": "Against measured films, r²SCAN's densities of InGaZnO₄, In₂O₃ and Ga₂O₃ were 2.3% off and the peaks of six bond lengths 0.9% (root mean squares), within our bars of 5 and 2%. Ten measured gaps, of eight compositions from In:Ga:Zn 1:0:1 to Ga₂O₃, were compared with the nearest of ours. On average HSE06's were 21% too narrow, which misses our bar of 15%, r²SCAN's 56%, TASK's 25% and those of G₀W₀ on r²SCAN 6%, while HISS's were 8% too wide, DD-PBE0's 9% and DD-RSH-CAM's 34%. A measured gap is an extrapolated onset, which leaves out the tail states that set these. HSE06's changes with composition were off by 18% of the measured changes (0.14 eV), within our bar of 50%. With no bar set, for InGaZnO₄ and Ga₂O₃ the root of DD-PBE0's ε∞ was 3 to 5% under the refractive index at 620 to 980 nm, and that ε∞ with the ions' part was 1 and 10% over the static permittivity. The masses and edges weren't checked.", "cell": 5, "structure_in_r²SCAN": {"cube's_side_Å": 13.2382, "positions_Å": ["In 1.086 11.496 3.930", "In 7.427 10.721 11.308", "In 0.025 0.829 10.907", "In 9.881 7.423 7.431", "In 8.417 2.618 2.204", "In 4.692 5.659 8.755", "In 6.568 6.071 2.579", "In 7.749 2.548 11.405", "In 0.129 7.943 8.987", "In 11.150 1.629 0.309", "In 1.211 8.436 4.933", "In 2.292 0.604 8.778", "In 3.628 8.801 7.420", "In 11.125 10.721 9.127", "In 11.741 0.661 7.626", "In 11.317 10.339 5.485", "In 7.558 9.552 8.283", "In 4.555 9.345 3.796", "In 3.116 13.131 11.910", "In 0.739 11.272 7.316", "In 7.725 5.284 9.729", "In 5.836 1.101 6.260", "In 2.002 6.744 11.439", "In 9.269 4.850 0.004", "In 1.228 4.085 9.475", "In 1.429 1.387 1.706", "In 0.789 4.624 4.076", "In 9.127 12.602 5.712", "In 4.035 6.178 4.592", "In 4.652 11.441 8.859", "In 5.395 1.936 0.692", "In 9.856 13.212 11.180", "In 8.015 12.849 8.659", "In 4.539 2.679 3.841", "In 12.165 9.739 2.246", "In 4.005 7.532 0.971", "In 13.112 12.207 0.264", "In 9.661 8.315 10.678", "In 8.924 4.976 4.951", "In 10.937 3.108 10.539", "In 11.184 4.615 2.577", "In 0.664 7.113 1.489", "In 1.906 10.435 10.361", "In 11.188 2.253 4.892", "In 5.154 8.321 10.738", "In 2.329 10.276 0.649", "In 10.931 12.784 2.742", "In 11.857 4.726 7.255", "In 8.255 9.796 3.272", "In 0.486 4.079 12.783", "In 10.034 10.225 0.026", "In 3.957 3.336 11.172", "In 6.259 11.086 5.900", "In 5.496 11.054 0.854", "In 6.138 13.016 3.241", "In 1.421 1.245 5.298", "In 1.559 6.026 6.903", "In 8.846 2.637 7.606", "In 3.179 3.429 6.868", "In 3.329 4.237 1.427", "Zn 6.624 7.703 5.669", "Zn 7.906 13.231 0.607", "Zn 12.762 9.207 11.933", "Zn 3.678 12.430 5.394", "Zn 6.415 4.449 6.258", "Zn 11.667 6.717 12.727", "Zn 5.792 1.255 9.669", "Zn 11.728 7.041 4.690", "Zn 7.271 8.240 0.380", "Zn 5.940 5.450 12.362", "Zn 11.236 5.907 9.987", "Zn 9.698 7.381 2.204", "O 4.165 1.568 12.243", "O 1.399 6.205 9.293", "O 9.764 9.186 8.726", "O 6.928 5.890 4.797", "O 8.886 8.629 12.594", "O 3.672 2.193 1.944", "O 2.310 3.200 4.710", "O 1.502 2.076 10.062", "O 10.789 4.914 11.703", "O 6.004 6.752 0.564", "O 11.384 11.668 7.177", "O 4.502 8.024 5.636", "O 2.037 8.294 0.489", "O 9.492 11.812 9.759", "O 10.322 3.362 1.106", "O 9.721 3.409 3.768", "O 7.759 4.675 11.861", "O 4.227 9.612 1.674", "O 10.952 2.821 6.955", "O 3.500 3.928 9.087", "O 9.523 10.955 4.504", "O 7.426 2.005 0.195", "O 0.808 10.999 1.863", "O 4.100 7.610 9.014", "O 7.935 4.690 1.784", "O 7.150 13.027 5.114", "O 10.869 8.366 5.794", "O 11.318 11.414 1.095", "O 1.115 4.039 7.340", "O 2.614 6.088 1.684", "O 7.792 7.883 2.293", "O 0.842 10.711 12.309", "O 2.795 1.417 6.958", "O 11.773 13.142 12.131", "O 11.453 1.153 9.694", "O 12.264 4.244 9.335", "O 12.539 2.584 12.076", "O 6.237 9.707 12.698", "O 10.187 0.531 4.383", "O 6.533 5.121 8.015", "O 3.694 5.489 6.693", "O 11.012 10.105 11.338", "O 0.348 6.120 12.744", "O 5.910 3.005 10.449", "O 4.595 0.731 4.521", "O 8.674 11.845 12.597", "O 9.483 0.678 1.571", "O 13.052 5.538 2.468", "O 6.468 1.949 2.837", "O 12.367 8.484 0.528", "O 5.073 3.071 5.924", "O 12.505 3.259 3.694", "O 12.473 0.677 1.648", "O 13.125 10.084 8.955", "O 3.678 11.665 13.197", "O 7.850 7.906 7.088", "O 4.192 0.143 9.705", "O 2.630 10.630 8.201", "O 4.757 4.049 13.111", "O 10.038 9.321 2.115", "O 9.348 6.548 9.540", "O 4.952 12.500 6.955", "O 1.965 6.399 4.700", "O 1.827 12.339 5.742", "O 12.691 1.063 5.788", "O 12.154 11.337 3.740", "O 6.909 1.350 8.000", "O 2.479 9.795 4.073", "O 8.010 11.315 7.113", "O 5.910 6.168 10.524", "O 5.923 13.115 1.056", "O 10.234 6.194 3.735", "O 1.692 12.575 10.480", "O 4.867 7.361 3.040", "O 7.166 11.264 2.263", "O 11.871 6.772 8.185", "O 1.574 8.085 7.080", "O 10.532 6.182 0.966", "O 2.143 4.489 11.489", "O 0.379 13.098 8.268", "O 4.700 4.669 3.207", "O 4.043 10.184 10.505", "O 5.485 9.877 7.549", "O 6.705 9.395 4.653", "O 1.595 0.308 3.414", "O 7.273 8.866 10.254", "O 12.877 5.680 5.654", "O 3.902 7.253 12.056", "O 7.944 3.315 5.920", "O 8.945 3.424 9.539", "O 9.783 1.940 11.917", "O 9.923 5.450 6.701", "O 7.726 0.617 10.556", "O 9.519 0.595 7.407", "O 0.183 10.120 5.684", "O 4.893 11.388 4.232", "O 1.351 0.462 13.041", "O 11.687 7.571 10.951", "O 1.121 8.522 10.763", "O 1.353 3.389 1.251", "O 12.986 8.163 3.426", "O 6.662 11.459 9.549"], "greatest_shear_stress_from_being_held_cubic_GPa": 1.8}, "network_in_r²SCAN": {"percent_of_atoms_by_their_number_of_bonds": {"In": {"4": 3, "5": 43, "6": 53}, "Zn": {"4": 75, "5": 25}, "O": {"3": 27, "4": 72, "5": 1}}, "bonds'_quartiles_Å": {"In–O": [2.114, 2.164, 2.22], "Zn–O": [1.964, 2.01, 2.042]}, "percent_of_linked_polyhedra_that_share": {"a corner": 70, "an edge": 30, "a face": 0}, "radius_of_a_cell's_widest_void_to_the_nuclei_Å": 2.5, "Bragg_strength": 0.21, "percent_of_crystal-like_atoms": 3, "mean_Bader_charges_e": {"In": 1.92, "Zn": 1.3, "O": -1.28}}, "edge_states_in_HSE06": {"highest_filled": {"atoms_that_it_is_spread_over": 10, "percent_on": {"In": 3, "Zn": 13, "O": 84}}, "lowest_empty": {"atoms_that_it_is_spread_over": 162, "percent_on": {"In": 43, "Zn": 6, "O": 51}}}, "warnings_on_these_values": ["permittivities: soft_polar_mode"], "values": {"gap, in eV": {"r²SCAN": 0.74, "TASK": 1.59, "HSE06": 1.79, "HISS": 2.68, "DD-PBE0": 2.41, "DD-RSH-CAM": 3.26, "G₀W₀ on r²SCAN": 2.06}, "valence edge against a reference at the O atoms, in eV": {"r²SCAN": -10.17, "TASK": -10.67, "HSE06": -10.97, "HISS": -11.99, "DD-PBE0": -11.34, "DD-RSH-CAM": -12.23}, "conduction edge against a reference at the O atoms, in eV": {"r²SCAN": -9.42, "TASK": -9.08, "HSE06": -9.19, "HISS": -9.31, "DD-PBE0": -8.93, "DD-RSH-CAM": -8.97}, "electron's effective mass, in m₀": {"r²SCAN": 0.187, "TASK": 0.238, "HSE06": 0.213}, "optical permittivity ε∞": {"r²SCAN": 4.57, "DD-PBE0": 4.13}, "ions' part of the static permittivity": {"r²SCAN": 12.3}, "density, in g/cm³": {"r²SCAN": 6.66}, "mean In–O bond, in Å": {"r²SCAN": 2.181}, "mean Zn–O bond, in Å": {"r²SCAN": 2.015}, "mean number of bonds of In": {"r²SCAN": 5.5}, "mean number of bonds of Zn": {"r²SCAN": 4.25}, "mean number of bonds of O": {"r²SCAN": 3.74}}, "ageing_in_r²SCAN": {"trials": 520, "of_which_lowered_the_cell": 5, "lower_forms_taken": 3, "each_cell's_fall_in_energy_eV": [0.44], "like_trials_afterwards_at_random_sites": 24, "falls_of_over_0.04_eV_in_those": []}, "note_on_the_runs": "A run of the ageing, or of its test, holds dozens to hundreds of relaxations, of which only the longest gives the steps and atoms below. A figure in a warning there is one run's.", "run_times": ["anneals by molecular dynamics, and relaxations with a learned potential, and not DFT, 3 runs (174 atoms): 136 to 1,115 s each on one shared H100.", "r²SCAN relaxation of the atoms and the volume, in our DFT code, 2 runs (174 atoms): 9 to 11 s each on one H200.", "r²SCAN relaxations that age the cell, in our DFT code, 2 runs (173 atoms): 624 to 1,216 s each on one H200.", "permittivities by perturbation theory, in r²SCAN and then DD-PBE0, in our DFT code (174 atoms): 188 s on one H200.", "single points in r²SCAN, TASK, HSE06, HISS, DD-PBE0, DD-RSH-CAM, with the search for lower states, in our DFT code (174 atoms): 210 s on one H200.", "G₀W₀ on r²SCAN, in our DFT code (174 atoms): 42 s on one H200.", "effective masses by perturbation theory, in r²SCAN, TASK and HSE06, in our DFT code (174 atoms): 23 s on one H200.", "r²SCAN relaxations that test the cell's ageing, in our DFT code (173 atoms): 96 s on one H200."]}